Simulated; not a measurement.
{"formula": "Ti4TaC5", "space_group": "I4/m", "property": "optical response and colour of a metal", "method": {"name": "r²SCAN", "program": "dft", "known_error": "In our tests on 21 metals, its reflectance near 633 nm missed the measured one by 4 percentage points in the median, but by 19 to 28 in copper, TiN and AuAl₂, and in an earlier test by 38 in VN."}, "notes": ["The spectrum is that of independent particles, without local fields or spin–orbit coupling. The free electrons' damping isn't calculated, but taken as 0.1 eV. The transitions between bands are smeared by 0.1 eV, and their lifetimes, which would smooth peaks and dips, are left out.", "A reflectance is a flat surface's at normal incidence, and the colour is that of its mirror reflection in daylight. They and ε are means over polarisations. The film is free-standing and has that mean ε, and the sunlight is AM1.5G. The sphere is far smaller than the wavelength, and a value for a range is a mean over photon energy.", "The lowest plasmon is taken as the first energy at which ε₁ rises through zero with an ε₂ under 2, or under 5 if that zero is sharp. The strongest peak of energy loss can lie far higher. Over 8 eV ε₁ often grazes zero, so the plasmon can be many eV wide, and another zero could have counted. Its energy hasn't been tested against measurement."], "structure": {"cell": {"a": 6.889, "c": 4.36}, "sites": [["Ti", "8h", 0.1986, 0.4009, 0], ["Ta", "2a", 0, 0, 0], ["C", "2b", 0, 0, 0.5], ["C", "8h", 0.1, 0.6985, 0]], "relaxed_in": "r²SCAN", "starting_structure": "a guess, made by putting other elements into another crystal's structure, and relaxing or resizing it with learned potentials"}, "values": {"unscreened_plasma_energy_of_free_electrons_eV": 4.93, "polarisation_of_plasmon_and_onset": "none, as they are those of the mean ε", "lowest_plasmon_eV": 11.7, "interband_onset_eV": null, "reflectance_percent": {"450 nm": 45, "550 nm": 45, "633 nm": 45, "650 nm": 44}, "permittivity_at_633_nm": {"ε1": 12, "ε2": 16}, "interband_ε2": {"0.5 eV": 11, "0.75 eV": 7.6, "1 eV": 7.6, "1.25 eV": 8.0, "1.5 eV": 9.4, "2 eV": 16, "3 eV": 19, "5 eV": 11}, "colour_CIELAB": {"L*": 73, "a*": 0, "b*": 0, "C*": 1}, "sunlight_absorbed_by_an_opaque_piece_percent": 52, "daylight_through_a_10_nm_film_percent": 26, "width_of_hyperbolic_range_eV": 0.0, "absorption_of_a_small_sphere_in_water_um2_per_um3": {"400 to 700 nm": 9.4, "700 to 1350 nm": 7.9}, "mean_interband_ε2_from_800_to_2500_nm": 8.3}, "ground_state": {"method": "r²SCAN", "program": "dft", "energy_above_hull_meV_per_atom": 0, "magnetic_order": "none"}, "notes_on_the_results": {"notes": ["The mean ε₁ first rises through zero at 1.13 eV, but with an ε₂ of 9.3 that is too damped to count as a plasmon. The lowest zero that is sharp, or has little loss, is the plasmon at 11.70 eV.", "Up to 8 eV, the mean ε₂ of the transitions between bands has a local peak of 23 at 3.1 eV. It is already over 1 at 0.3 eV, the lowest energy that is looked at, so no onset is given. A clear window, in which it stays under 1 just above the plasmon, is looked for only where the plasmon lies under 5 eV.", "Between 0.5 and 5 eV, a small sphere of it in water absorbs with its most prominent peak at 1.08 eV, where its cross-section for each volume is 12 μm² per μm³ and ε is −2.0 + 9.5i. By 5 eV that cross-section has risen further, to 39. The sphere's plasmon needs ε₁ near −3.5 and a small ε₂.", "From 5.63 eV to 5.74 eV, ε₁ is negative for one polarisation and positive for another. But to count as hyperbolic it has to be larger in size than ε₂ in both, and no such range is 0.05 eV wide. Within that stretch it comes nearest at 5.68 eV, where ε is −0.39 + 12i across c and 0.42 + 11i along c."]}, "run_times": {"this_property": ["r²SCAN single point with independent-particle optics (10 atoms, 640 k-points, 61 empty bands): 14 min on 4 vCPUs (AMD EPYC)."]}}